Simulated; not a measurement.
{"formula": "KAlH4P4O14", "space_group": "P-1", "property": "vacancy", "of": {"defect": "Al vacancy", "charge": 0}, "method": {"name": "r²SCAN+rVV10 supercell, relaxed in a fixed cell", "program": "dft", "known_error": "In 25 pure metals the vacancy's energy was 0.3 eV from the measured one on average and up to 1.1 eV off, and five vacancies other than O's in compounds with a gap were 0.2 to 1.1 eV too low; no alloy or metallic compound was checked, and of magnetic compounds only two oxides, whose O vacancies were 0.3 and 0.9 eV too high."}, "notes": ["Only the neutral defect was calculated, though in a crystal with a gap a charged one may cost less.", "The remaining notes are on the crystal's structure and ground state.", "The gap in r²SCAN+rVV10 is typically 20 to 30% too narrow, by our tests."], "structure": {"cell": {"a": 4.849, "b": 7.377, "c": 7.648, "alpha": 82.54, "beta": 84.25, "gamma": 74.63}, "sites": [["K", "1a", 0, 0, 0], ["Al", "1c", 0, 0.5, 0], ["H", "2i", 0.1224, 0.7878, 0.4156], ["H", "2i", 0.3093, 0.9965, 0.616], ["P", "2i", 0.3156, 0.2368, 0.3175], ["P", "2i", 0.4214, 0.6085, 0.2294], ["O", "2i", 0.1667, 0.2779, 0.1478], ["O", "2i", 0.1638, 0.1614, 0.4794], ["O", "2i", 0.2483, 0.629, 0.0709], ["O", "2i", 0.2644, 0.4111, 0.8129], ["O", "2i", 0.3054, 0.7807, 0.3364], ["O", "2i", 0.3696, 0.4319, 0.3606], ["O", "2i", 0.3817, 0.8982, 0.7174]], "relaxed_in": "r²SCAN+rVV10", "starting_structure": "a calculated one from the Materials Project"}, "values": {"formation_energy_with_its_atom_put_in_its_element_eV": null, "element_as": null, "change_of_net_moment_muB": null}, "ground_state": {"method": "r²SCAN+rVV10", "program": "dft", "energy_above_hull_meV_per_atom": 0, "magnetic_order": "none"}, "notes_on_the_results": {"notes": ["Its energy isn't settled. Of the 71 atoms over 5.0 Å away, it moves 2 by more than the 0.5 Å that is allowed. The largest such move is H's 0.88 Å, so the supercell may be too small for it, or the crystal unstable. In a supercell of 120 atoms that repeats every 10.5 Å, the calculation gave 15.16 eV for the vacancy, against fcc Al (space group Fm-3m). The cell's net moment changed by 1.00 μB. A lone vacancy's energy in this crystal may be very different, so nothing here counts as a value. A learned potential (PET-OMat) gave DFT its first guess. Seven further starting structures for DFT had a new bond between two of the vacancy's anions, or one anion moved into the empty site. One of the second kind gave the lowest form."]}, "run_times": {"this_property": ["The learned potential PET-OMat, relaxations of a supercell with a vacancy (119 atoms, 1 defect position): 2.9 min on 16 vCPUs (Intel Xeon).", "r²SCAN+rVV10 relaxation in a fixed cell, 21 runs (8 k-points): from 55 s (119 atoms, 15 steps) to 6.5 min (119 atoms, spin-polarised, 19 steps) on 16 vCPUs, summing to 61 min.", "r²SCAN+rVV10 single point, 34 runs: from 5 s (24 atoms, 40 k-points) to 3.0 min (119 atoms, 18 k-points, spin-polarised) on 16 vCPUs, summing to 45 min.", "Together these used 29 vCPU-hours.", "Its runs, timed or not, include those on the perfect crystal, but not any shared ones behind its element's energy."]}}